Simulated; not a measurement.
{"formula": "SrTiSiO5", "space_group": "C2/c", "property": "point defect", "of": {"defect": "Li on Sr's site"}, "method": {"name": "HSE06 supercell at one k-point, with the atoms held where r²SCAN left them after a search in PBEsol, and corrected for its size", "program": "VASP 6.6.1, with our DFT code for the band gap and the permittivities, and pydefect 0.10.1 for the correction", "known_error": "Only two deep acceptors' levels were checked, which were 0.06 and 0.13 eV deeper than measured; it binds localised holes less deeply than our study in r²SCAN, by up to 2 eV in the widest gaps."}, "notes": ["Charges from +3 to −1 were calculated, in a supercell of 80 atoms whose images lie 10.0 Å apart. There, at one mean-value k-point, away from Γ, VASP relaxed 17 defect structures with PBEsol, and then, with r²SCAN, the best at each charge that the defect held. A relaxation stops, often at its first step in the second functional, once it is predicted to gain under 4 meV more in the first or 8 meV in the second, and that gain is counted. One that runs out of steps may have up to 50 meV left. The size correction (after Kumagai and Oba) uses a static permittivity of 15 to over 200 by axis.", "This Li has no valence electron left to give once the defect's charge is −1, so at +1 the further holes are on the host's atoms. Only the nearest neighbours are listed, so longer bonds may be left out.", "In such a compound of Ti, HSE06's gap may be too wide as well as too narrow, and the levels' depths err with it.", "The remaining notes are on the crystal's structure and ground state.", "In a wide-gap oxide of Ti, V, Nb, Ta, Mo or W, the gap in r²SCAN is typically 0 to 15% below the measured edge of absorption, by our tests."], "caution": "Some of these results are doubtful; see the notes after them.", "structure": {"cell": {"a": 6.701, "b": 8.917, "c": 7.115, "beta": 113.64}, "sites": [["Sr", "4e", 0, 0.3314, 0.25], ["Ti", "4a", 0, 0, 0], ["Si", "4e", 0, 0.6858, 0.25], ["O", "4e", 0, 0.0611, 0.25], ["O", "8f", 0.0929, 0.2091, 0.6133], ["O", "8f", 0.1892, 0.4262, 0.9047]], "relaxed_in": "r²SCAN", "starting_structure": "a calculated one from the Alexandria database"}, "values": {"host_band_gap_eV": 4.52, "stable_charges": null, "transition_levels": [{"charges": "+2/+1", "above_valence_band_eV": null, "below_conduction_band_eV": null}, {"charges": "+1/0", "above_valence_band_eV": null, "below_conduction_band_eV": null}, {"charges": "0/-1", "above_valence_band_eV": null, "below_conduction_band_eV": null}]}, "ground_state": {"method": "r²SCAN", "program": "our DFT code", "energy_above_hull_meV_per_atom": 4, "magnetic_order": "none"}, "notes_on_the_results": {"notes": ["VASP then ran HSE06 on four of the defect's structures and on the perfect cell, with the atoms held. Those are the states that were stable in r²SCAN or might become so, and the hybrid hasn't tested any other charge. The valence-band top is the perfect cell's highest level, moved by r²SCAN's step from its k-point to the true top, and the gap of 4.5 eV is HSE06's by our DFT code.", "The study in r²SCAN has these doubts. The closed shell at a charge of +1 came out unstable beside a stable open one, from whose structure it wasn't started. So a lower form or spin of it may have been missed, and its energy and levels aren't settled. A hole traps itself beside it by 1.03 eV, and in the perfect crystal by 0.89 eV, so the defect hardly binds it, and the energy and levels at a charge of 0 aren't counted. The hybrid ran only on its structures, so a level beside a charge of +1 and 0 isn't settled here either.", "As the Fermi level rises through the gap, the defect's charge seems to go from +2 to +1, then 0, then −1. (+2/+1) isn't settled, and came out 0.65 eV above the valence-band top and 3.87 eV below the conduction-band bottom. (+1/0) isn't settled, and came out 0.97 eV above the valence-band top and 3.55 eV below the conduction-band bottom. (0/−1) isn't settled, and came out 1.06 eV above the valence-band top and 3.46 eV below the conduction-band bottom.", "Counting from the valence-band top, the study from r²SCAN's energies, in the same gap, has (+2/0) at 0.75 eV; (0/−1) at 1.03 eV. That study's energy at a charge of 0 isn't plain r²SCAN's, whose self-interaction tends to spread a carrier. The trapped hole's energy is taken from its orbital, as calculated in the same structure without that carrier. Not all of that study's levels are settled.", "At a charge of −1, it has 4 O at 2.03 to 2.43 Å, where Sr had 7 O at 2.41 to 2.64 Å (of which 3 O are now 2.96 to 3.15 Å away), and lies 0.7 Å off the site. At a charge of 0, with one unpaired electron and 74% of the atoms' spin on one O, it has 4 O at 2.04 to 2.33 Å, where Sr had 7 O at 2.41 to 2.64 Å (of which 3 O are now 3.00 to 3.21 Å away), and lies 0.7 Å off the site. At a charge of +1, it has 4 O at 2.02 to 2.33 Å, where Sr had 7 O at 2.41 to 2.64 Å (of which 3 O are now 2.97 to 3.08 Å away), and lies 0.6 Å off the site, and one O atom has moved 1.7 Å off its site, and two O have formed a bond of 1.49 Å. At a charge of +2, with one unpaired electron and 53% of the atoms' spin on one O, it has 4 O at 1.99 to 2.33 Å, where Sr had 7 O at 2.41 to 2.64 Å (of which 3 O are now 2.97 to 3.19 Å away), and lies 0.8 Å off the site, and one O atom has moved 1.8 Å off its site, and two O have formed a bond of 1.41 Å.", "At a charge of +2, HSE06 leaves a force of 1.6 eV/Å, net of any in the perfect cell, on an atom, so that state might gain up to some tenths of an eV by relaxing. With self-interaction taken out, the study in r²SCAN traps a hole 1.03 eV from the valence-band top, at a charge of 0. Methods can differ by half an eV or more on such a carrier, even on one structure."]}, "run_times": {"this_property": ["Our DFT code, r²SCAN single point (16 atoms, 48 k-points): 9 s on 4 vCPUs (AMD EPYC).", "Our DFT code, HSE06 single point with band energies (16 atoms, 30 k-points, bands at 5 k-points): 71 s on 16 vCPUs (AMD EPYC).", "Our DFT code, r²SCAN single point with band energies (16 atoms, 120 k-points, bands at 4 k-points): 14 s on 4 vCPUs (AMD EPYC).", "Our DFT code, r²SCAN DFPT Γ-point phonons, permittivity and Born charges with their ground state (16 atoms, 48 k-points, further k-points of its own for the field's response): 31 s on 16 vCPUs (AMD EPYC).", "Our DFT code, r²SCAN DFPT Γ-point phonons with their ground state (16 atoms, 192 k-points): 63 s on 16 vCPUs (AMD EPYC).", "pydefect, finite-size charge corrections, 34 runs: 2 to 4 s each on 4 vCPUs (Intel Xeon), summing to 1.7 min.", "Its runs, timed or not, include those on the perfect crystal, and the semilocal search for the defect's structures."]}}